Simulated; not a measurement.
{"formula": "ZnInAlO4", "space_group": "Cmcm", "property": "dielectric response", "method": {"name": "r²SCAN perturbation theory, at 0 K", "program": "dft", "known_error": "In our tests against measurements, in r²SCAN, electronic permittivities of main-group and closed-shell compounds were typically 4% too high (65 crystals), and static ones under 20 were 4% off (85, mostly measured at room temperature)."}, "notes": ["The indices and the reflectance, at normal incidence, hold well below the gap and above the vibrations, and the polarisability is by Clausius and Mossotti's relation. A single permittivity is a mean over directions, and the single index and the reflectance follow from the mean electronic permittivity. The principal indices are listed lowest first, and the birefringence is their spread.", "Tensors have x along a and y in the plane of a and b, and a Born tensor is that of the atom at its site's listed position, with a row for each direction of the field. An element's sites are numbered in the structure's order.", "The listed frequencies are harmonic, at Γ and transverse, with each degenerate set given once. Stability away from Γ wasn't calculated.", "The remaining notes are on the crystal's structure and ground state.", "The gap of an oxide of Zn, Cd, In or tetravalent Sn in r²SCAN is often half the real one."], "values": {"static_permittivity": 11.6, "electronic_permittivity": 3.68, "ionic_permittivity": 7.95, "refractive_index": 1.92, "principal_refractive_indices": [1.901, 1.926, 1.931], "birefringence": 0.03, "reflectance_below_the_gap": 0.099, "electronic_polarisability_Å3_per_formula_unit": 9.08, "static_permittivity_tensor": [[18.5, 0, 0], [0, 8.38, 0], [0, 0, 8.01]], "electronic_permittivity_tensor": [[3.61, 0, 0], [0, 3.73, 0], [0, 0, 3.71]], "born_charges_e": [{"site": "Zn", "mean": 2.15, "tensor": [[2.04, 0, 0], [0, 2.21, 0], [0, 0, 2.2]]}, {"site": "In", "mean": 3.29, "tensor": [[3.18, 0, 0], [0, 3.35, -0.18], [0, 0.1, 3.35]]}, {"site": "Al", "mean": 2.72, "tensor": [[2.71, 0, 0], [0, 2.78, 0], [0, 0, 2.65]]}, {"site": "O1", "mean": -1.95, "tensor": [[-1.41, 0, 0], [0, -2.23, -0.15], [0, -0.13, -2.2]]}, {"site": "O2", "mean": -2.13, "tensor": [[-2.55, 0.08, 0], [0.08, -1.94, 0], [0, 0, -1.9]]}], "infrared_active_frequencies_cm-1": [124, 130, 164, 195, 215, 240, 312, 328, 336, 364, 432, 477, 532, 566, 618, 682, 775, 790], "permittivity_that_each_adds": [3.07, 0.05, 0.09, 0.99, 0.04, 0.0, 0.79, 0.66, 0.22, 0.27, 0.24, 0.37, 0.16, 0.2, 0.41, 0.03, 0.23, 0.12], "other_optical_frequencies_cm-1": [80, 109, 127, 160, 163, 243, 290, 316, 344, 358, 359, 425, 426, 427, 511, 517, 549, 608, 701, 753, 782], "highest_polar_longitudinal_frequency_cm-1": 864}, "structure": {"cell": {"a": 5.771, "b": 8.797, "c": 6.348}, "sites": [["Zn", "4c", 0, 0.3353, 0.25], ["In", "4a", 0, 0, 0], ["Al", "4c", 0, 0.6494, 0.25], ["O", "8f", 0, 0.2409, 0.5213], ["O", "8g", 0.2355, 0.5143, 0.25]], "relaxed_in": "r²SCAN", "starting_structure": "a calculated one from the Alexandria database"}, "ground_state": {"method": "r²SCAN", "program": "dft", "energy_above_hull_meV_per_atom": 92, "magnetic_order": "none"}, "notes_on_the_results": {"notes": ["Of the 7.95 that the ions add to the mean permittivity, 3.07 comes from the vibration at 124 cm⁻¹ (kinetic energy 59% Zn and 35% O), 0.99 from that at 195 cm⁻¹ (47% O, 37% In and 16% Zn) and 0.79 from that at 312 cm⁻¹ (46% O, 27% In and 22% Al). The polar vibrations' mean frequency, weighted by what each adds and taken over inverse squares, is 176 cm⁻¹.", "The lowest optical vibration's kinetic energy is 62% Zn, 23% O and 16% Al, and the highest one's 78% O and 21% Al.", "The structure's symmetry forbids piezoelectricity."]}, "run_times": {"this_property": ["r²SCAN DFPT Γ-point phonons, permittivity and Born charges with their ground state (14 atoms, 90 k-points, further k-points of its own for the field's response): 3.3 min on 4 vCPUs (Intel Xeon Platinum 8375C)."]}}